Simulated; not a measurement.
{"formula": "MnNiSb", "space_group": "F-43m", "property": "phonon-limited electrical resistivity", "method": {"name": "Harmonic phonons and their coupling to each spin's electrons by linear response in PBEsol, without spin–orbit coupling, and then the Boltzmann equation with the spins held in the ground state's order, whose result our own script scales to the converged plasma energies", "program": "dft", "known_error": "It leaves out magnons and disorder of the spins, and in our tests it gave 0.24 to 0.79 times the measured resistivities of seven magnets that are ordered at 300 K, and Fe's current a polarisation of 21%, against 77% measured in a film (arXiv:2412.20531)."}, "notes": ["The mesh of phonons stands for a supercell 12 Å wide.", "The current is shared between the spins by Ziman's formula, as if only phonons scattered, and no collision flipped a spin.", "Magnons and disorder of the spins are left out. They add to the resistivity and mix the two spins' currents, the more so the nearer the ordering temperature is, which isn't calculated here.", "A magnet's phonons are interpolated plainly, with no correction from the mesh for the Fermi surface, which can put λ a fifth or more off.", "These numbers are for spins that are held in order, which can itself make directions differ. If the real crystal orders only below 300 K, or not at all, then at 300 K its current isn't polarised, and any disordered moments may scatter more than the phonons do.", "It's in PBEsol since the DFT code's linear response in r²SCAN doesn't take magnets.", "The remaining notes are on the crystal's structure and ground state.", "r²SCAN can give a metal moments that are too large, or that the real one lacks, and can choose the wrong order.", "r²SCAN's large moments on Mn made several metals' volumes over 5% too large in our tests."], "caution": "Some of these results are doubtful; see the notes after them.", "values": {"resistivity_300K_microohm_cm": 9.2, "current_weighted_mean_free_path_300K_nm": 17, "currents_spin_polarisation_towards_the_majority_percent": 100, "carriers_by_spin": {"majority": {"plasma_energy_eV": 5.2, "states_at_fermi_level_per_eV_per_atom": 0.24, "electron_phonon_coupling_lambda": 0.21, "transport_electron_phonon_coupling": 0.22}, "minority": {"has_next_to_no_states_at_fermi_level": true}}}, "measured": ["The measured Curie temperature is about 730 K (quoted by Galanakis et al., arXiv:cond-mat/0203534, 2002).", "Measured: resistivity 23 μΩ cm (295 K).", "Measured: resistivity 60 μΩ cm (C1_b half-Heusler, approximate)."], "structure": {"cell": {"a": 5.89}, "sites": [["Mn", "4a", 0, 0, 0], ["Ni", "4c", 0.25, 0.25, 0.25], ["Sb", "4b", 0.5, 0.5, 0.5]], "relaxed_in": "r²SCAN", "starting_structure": "a measured one from the Crystallography Open Database"}, "ground_state": {"method": "r²SCAN", "program": "dft", "energy_above_hull_meV_per_atom": 0, "magnetic_order": "ferromagnetic"}, "notes_on_the_results": {"notes": ["The values aren't for the structure given, but for the one to which it relaxes again in PBEsol, where its volume is 3.7% smaller. The moments within its atoms' spheres are 6% below the ground state's, and its net moment is 4.00 μB per formula unit, against the ground state's 4.06.", "Any mean free path isn't scaled to the converged plasma energies, and its convergence wasn't checked. With an eighth of the points on the mesh for the Fermi surface, the resistivity differs by 1%. For any spin that carries much of the current, the full mesh's density of states is within 3% of the converged one. The phonons' own mesh wasn't refined. The phonons were calculated directly at none of the wavevectors that would double the primitive cell, so an instability there could be missed.", "The remaining notes are on the crystal's structure and ground state.", "Learned potentials relaxed some other structures of this formula and put them higher, and DFT didn't calculate them, so one may still be lower."]}, "run_times": {"this_property": ["PBEsol single point (3 atoms, 6×6×6 k-mesh, spin-polarised): 7 s on 4 vCPUs (AMD EPYC).", "PBEsol relaxation, 2 runs (3 atoms, spin-polarised): 8 s (9×9×9 k-mesh, 5 steps) and 17 s (16×16×16 k-mesh, 4 steps) on 4 vCPUs (AMD EPYC).", "PBEsol DFPT electron–phonon coupling with its ground state and Boltzmann resistivity (3 atoms, 9×9×9 k-mesh, 3×3×3 q-mesh, 24×24×24 fine k- and q-mesh, spin-polarised): 4.1 min on 16 vCPUs (AMD EPYC).", "Together these used 68 vCPU-minutes."]}}